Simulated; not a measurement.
{"formula": "Hf4AuIn", "space_group": "P4/mmm", "property": "plasma frequency and Fermi velocity", "method": {"name": "r²SCAN", "program": "The DFT code and BoltzTraP2 26.3.1", "known_error": "In our tests on 28 metals, its plasma frequencies missed the measured ones by 13% in the median and were mostly too high, most of all in the magnets Fe and FeSn, at 1.7 and 2.6 times the measured."}, "notes": ["BoltzTraP2 interpolated the bands from 180 irreducible k-points. The sums over the Fermi surface are at 300 K, without spin–orbit coupling. The plasma frequency is Drude's, unscreened. All electrons are taken to have one mean free path λ, which isn't calculated. Correlations that make electrons heavier are left out."], "values": {"plasma_frequency_eV": 3.08, "rms_fermi_velocity_1e5_m_per_s": 3.76, "resistivity_times_mean_free_path_1e-16_ohm_m2": 22.5, "lowest_plasma_frequency_eV": 3.08, "highest_plasma_frequency_eV": 3.09, "resistivity_times_mean_free_path_along_best_axis_1e-16_ohm_m2": 22.2, "resistivity_times_mean_free_path_along_worst_axis_1e-16_ohm_m2": 23.0}, "structure": {"cell": {"a": 3.165, "c": 12.716}, "sites": [["Hf", "2g", 0, 0, 0.319], ["Hf", "2h", 0.5, 0.5, 0.1528], ["Au", "1a", 0, 0, 0], ["In", "1d", 0.5, 0.5, 0.5]], "relaxed_in": "r²SCAN", "starting_structure": "a calculated one from the Alexandria database"}, "ground_state": {"method": "r²SCAN", "program": "dft", "energy_above_hull_meV_per_atom": 9, "magnetic_order": "none"}, "notes_on_the_results": {"notes": ["The plasma frequency is 3.08 eV in the ab plane and 3.09 along c, with a root mean square of 3.08. On their own k-mesh, these sums have 0.55 states per eV and atom at the Fermi level.", "The resistivity times λ is 22.2 × 10⁻¹⁶ Ω m² in the ab plane and 23.0 along c, with a harmonic mean of 22.5."]}, "run_times": {"this_property": ["r²SCAN single point with band energies, 2 runs (6 atoms, 324 k-points): 17 s (bands at 77 k-points) and 18 s (bands at 180 k-points) on 4 vCPUs (AMD EPYC).", "r²SCAN single point with band energies (6 atoms, 324 k-points, bands at 320 k-points): 12 s on 16 vCPUs (AMD EPYC).", "BoltzTraP2, band interpolation and Boltzmann transport, 2 runs (6 atoms, 4 bands): 4 s (77 irreducible k-points) and 4 s (180 irreducible k-points) on 4 vCPUs (AMD EPYC).", "Together these used 6.1 vCPU-minutes."]}}